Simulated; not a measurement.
{"formula": "Cd3SnS2F6", "space_group": "C2/m", "property": "effective masses", "method": {"name": "r²SCAN without spin–orbit coupling or phonons, as the bare bands' conductivity masses, averaged over each edge's carriers at 300 K", "program": "The DFT code and BoltzTraP2 26.3.1", "known_error": "In our tests against HSE06 with spin–orbit coupling, r²SCAN's mean masses were 8% off for the electrons of 12 semiconductors and 13% off for the holes of nine, which were mostly too light."}, "notes": ["A carrier's mass is the harmonic mean over directions.", "The distance to the next band is the least at one k-point, among the states within 0.1 eV of the edge.", "Coordinates of k are in the reciprocal axes of the conventional cell.", "The remaining notes are on the crystal's structure and ground state.", "The gap of a halide in r²SCAN is typically 25 to 35% too narrow, by our tests."], "structure": {"cell": {"a": 12.899, "b": 7.002, "c": 4.55, "beta": 93.32}, "sites": [["Cd", "2a", 0, 0, 0], ["Cd", "4f", 0.25, 0.25, 0.5], ["Sn", "2d", 0, 0.5, 0.5], ["S", "4i", 0.1848, 0, 0.1677], ["F", "4i", 0.371, 0, 0.7135], ["F", "8j", 0.0646, 0.2919, 0.7418]], "relaxed_in": "r²SCAN", "starting_structure": "a calculated one from the Alexandria database"}, "values": {"electron_mass_mₑ": 0.34, "electron_masses_by_direction_mₑ": {"at 20° from [101]": 0.31, "along b": 0.32, "at 31° from [10−1]": 0.39}, "electron_density_of_states_mass_mₑ": 0.33, "effective_density_of_conduction_states_at_300_K_per_cm3": 4.8e+18, "conduction_bottom_at": "Γ", "distance_to_the_next_conduction_band_eV": 2.69, "hole_mass_mₑ": 2.5, "hole_masses_by_direction_mₑ": {"normal to the ab plane": 0.92, "along b": 15, "along a": 20}, "hole_density_of_states_mass_mₑ": 6.4, "effective_density_of_valence_states_at_300_K_per_cm3": 4.1e+20, "valence_top_at": "near k = (0.28, 0, −0.01)", "distance_to_the_next_valence_band_eV": 0.01}, "ground_state": {"method": "r²SCAN", "program": "dft", "energy_above_hull_meV_per_atom": 53, "magnetic_order": "none"}, "run_times": {"this_property": ["r²SCAN single point with band energies, 5 runs (12 atoms, 48 k-points): from 4 s (bands at 86 k-points) to 10 s (bands at 320 k-points) on 16 vCPUs (AMD EPYC), summing to 36 s.", "r²SCAN single point with band energies (12 atoms, 48 k-points, bands at 1 k-point): 5 s on 4 vCPUs (AMD EPYC).", "BoltzTraP2, band interpolation and Boltzmann transport (12 atoms, 3 bands, 561 irreducible k-points): 7 s on 4 vCPUs (Intel Xeon).", "Together these used 10 vCPU-minutes."]}}